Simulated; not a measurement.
{"formula": "HfAu4Zn3", "space_group": "P4/mmm", "property": "optical response and colour of a metal", "method": {"name": "r²SCAN", "program": "dft", "known_error": "In our tests on 21 metals, its reflectance near 633 nm missed the measured one by 4 percentage points in the median, but by 19 to 28 in copper, TiN and AuAl₂, and in an earlier test by 38 in VN."}, "notes": ["The spectrum is that of independent particles, without local fields or spin–orbit coupling. The free electrons' damping isn't calculated, but taken as 0.1 eV. The transitions between bands are smeared by 0.1 eV, and their lifetimes, which would smooth peaks and dips, are left out.", "A reflectance is a flat surface's at normal incidence, and the colour is that of its mirror reflection in daylight. They and ε are means over polarisations. The film is free-standing and has that mean ε, and the sunlight is AM1.5G. The sphere is far smaller than the wavelength, and a value for a range is a mean over photon energy.", "r²SCAN puts the filled d bands of Au too high, so any transitions from them begin too low, in a true metal by some tenths of an eV.", "The lowest plasmon is taken as the first energy at which ε₁ rises through zero with an ε₂ under 2, or under 5 if that zero is sharp. The strongest peak of energy loss can lie far higher. Over 8 eV ε₁ often grazes zero, so the plasmon can be many eV wide, and another zero could have counted. Its energy hasn't been tested against measurement."], "structure": {"cell": {"a": 4.482, "c": 6.648}, "sites": [["Hf", "1a", 0, 0, 0], ["Au", "4i", 0, 0.5, 0.2601], ["Zn", "1b", 0, 0, 0.5], ["Zn", "1c", 0.5, 0.5, 0], ["Zn", "1d", 0.5, 0.5, 0.5]], "relaxed_in": "r²SCAN", "starting_structure": "a calculated one from the Alexandria database"}, "values": {"unscreened_plasma_energy_of_free_electrons_eV": 6.31, "least_unscreened_plasma_energy_over_polarisations_eV": 6.14, "polarisation_of_plasmon_and_onset": "none, as they are those of the mean ε", "lowest_plasmon_eV": 12.33, "interband_onset_eV": null, "reflectance_percent": {"450 nm": 54, "550 nm": 58, "633 nm": 61, "650 nm": 62}, "permittivity_at_633_nm": {"ε1": -7.4, "ε2": 15}, "interband_ε2": {"0.5 eV": 104, "0.75 eV": 48, "1 eV": 33, "1.25 eV": 18, "1.5 eV": 14, "2 eV": 14, "3 eV": 13, "5 eV": 6.7}, "plasmonic_quality_−ε1/ε2_at_633_nm": 0.51, "colour_CIELAB": {"L*": 81, "a*": 0, "b*": 3, "C*": 3}, "sunlight_absorbed_by_an_opaque_piece_percent": 31, "daylight_through_a_10_nm_film_percent": 29, "width_of_hyperbolic_range_eV": 0.0, "absorption_of_a_small_sphere_in_water_um2_per_um3": {"400 to 700 nm": 18, "700 to 1350 nm": 4.6}, "mean_interband_ε2_from_800_to_2500_nm": 37}, "ground_state": {"method": "r²SCAN", "program": "dft", "energy_above_hull_meV_per_atom": 51, "magnetic_order": "none"}, "notes_on_the_results": {"notes": ["The free electrons' plasma energy is 6.31 eV (6.1 across c and 6.6 along c). With the transitions between bands, the lowest plasmon lies at 12.33 eV, where the mean ε₁ rises through zero and ε₂, with the free electrons' part, is 1.6.", "The mean ε₂ of the transitions between bands is already over 1 at 0.3 eV, the lowest energy that is looked at, so no onset is given. A clear window, in which it stays under 1 just above the plasmon, is looked for only where the plasmon lies under 5 eV.", "At 633 nm, by axis, ε is −3.4 + 15i across c and −15 + 14i along c. Depending on the polarisation, it reflects 54% across c and 74% along c, a contrast of 20 points.", "The absorption of a small sphere of it in water has no strong, clear peak between 0.5 and 5 eV, but rises to 74 μm² per μm³ by 5 eV. The sphere's plasmon needs ε₁ near −3.5 and a small ε₂.", "From 2.14 eV to 2.28 eV, ε₁ is negative for one polarisation and positive for another. But to count as hyperbolic it has to be larger in size than ε₂ in both, and no such range is 0.05 eV wide. Within that stretch it comes nearest at 2.20 eV, where ε is 0.26 + 17i across c and −12 + 10i along c."]}, "run_times": {"this_property": ["r²SCAN single point with independent-particle optics (8 atoms, 490 k-points, 245-point k-mesh for the optics, 118 bands, k·p interpolation between the k-points): 56 s on 4 vCPUs (AMD EPYC)."]}}